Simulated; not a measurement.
{"formula": "Ba5O4", "space_group": "I4/m", "property": "orbital make-up of the electronic states", "method": {"name": "r²SCAN+rVV10, with Löwdin's projections of the states", "program": "our DFT code", "known_error": "In our tests on 61 crystals, our DFT code and VASP agreed within 0.05 eV on a centre and 1 point on a share nine times in ten, but another choice of orbitals often changes a share by 10 to 60% of itself, and typically moves a centre by 0.1 eV, or by 0.3 for an early metal's d and 0.7 for a metal's p."}, "notes": ["Our DFT code projects the states on free atoms' orbitals, made orthogonal by Löwdin's method, and our own script averages over energy, so counts and shares are approximate.", "A shell's centre is the mean energy of the middle 80% of its filled states, over all its element's atoms, and its marks are the means around their 10% and 90% points. Its count includes its share of the bonds, so a formally empty shell has one too.", "What a shell has below the lowest energy that is counted, as in the 2s bands of N, O and F, is left out, so its count can be short.", "Energies are from the Fermi level, and states are counted down to −12 eV, or −17 for Ba 5p. A shell may have gaps between its marks, so its centre is a mean and needn't be a level. Weight in a distant band can pull a mark far out, and the centre too.", "Densities of states are of both spins, and are converged to about 5%, except beside narrow peaks and in dips. Those at the Fermi level are averaged over about 0.1 eV, so beside a steep edge they take in its tail.", "The rest of the states lies in shells that aren't named, such as most elements' outer s, or in no orbital, as between the atoms. Most metals' empty p shells aren't projected on, so their neighbours' counts and shares take in part of that weight.", "The empty d shell of Ba is projected on for the shares, and not for the counts.", "The d shell of Ba is wide enough to take in part of the neighbours' states, so its weight at the Fermi level can be too high.", "These states are calculated without spin–orbit coupling, which would split Ba 5p."], "values": {"filled_shells": {"Ba 5p": {"electrons_per_atom": 5.8, "centre_eV": -13.95, "lower_mark_eV": -14.6, "upper_mark_eV": -13.6}, "O 2p": {"electrons_per_atom": 5.3, "centre_eV": -3.81, "lower_mark_eV": -4.3, "upper_mark_eV": -3.3}}, "states_at_the_fermi_level_per_eV_per_atom": 0.31, "mean_states_per_eV_per_atom_in_ranges_from_the_fermi_level": {"−1.5 to 0 eV": 0.15, "−0.3 to 0 eV": 0.27, "0 to 0.3 eV": 0.36, "0 to 1.5 eV": 0.54}, "shares_at_the_fermi_level_percent": {"Ba 5d": 83, "O 2p": 3, "the rest": 14}, "states_at_the_fermi_level_per_eV_per_atom_of_its_element": {"Ba 5d": 0.47, "O 2p": 0.022}}, "structure": {"cell": {"a": 8.808, "c": 5.542}, "sites": [["Ba", "2a", 0, 0, 0], ["Ba", "8h", 0.1868, 0.3896, 0], ["O", "8h", 0.0999, 0.701, 0]], "relaxed_in": "r²SCAN+rVV10", "starting_structure": "a calculated one from the Alexandria database"}, "ground_state": {"method": "r²SCAN+rVV10", "program": "our DFT code", "energy_above_hull_meV_per_atom": 62, "magnetic_order": "none"}, "notes_on_the_results": {"notes": ["Within 1.5 eV of the Fermi level the density of states, per eV and atom and averaged over about 0.1 eV, is highest (0.75) at +1.00 eV. Unaveraged, it is under 0.002, as in a gap or a very light band, from about −2.87 to −1.22 eV."]}, "run_times": {"this_property": ["Our DFT code, r²SCAN+rVV10 single point with density of states, 2 runs (9 atoms, 8×8×8 k-mesh, 14×14×14 k-mesh for the density of states): 34 to 35 s each on 16 vCPUs (AMD EPYC).", "Of these, the runs added for the analysis of the shells (methods run: r²SCAN+rVV10) used 9.3 vCPU-minutes.", "Of these, the runs added for the analysis of the Fermi level (methods run: r²SCAN+rVV10) used 9.1 vCPU-minutes.", "A calculation may also rest on runs that weren't added for it."]}}